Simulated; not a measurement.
{"formula": "YCrPaO6", "space_group": "P312", "property": "electric field gradients and quadrupole couplings", "method": {"name": "r²SCAN", "program": "dft", "known_error": "In our tests on 74 crystals, none a known magnet or with a U, 83 quadrupole couplings lay typically 10% from the measured ones, but small ones can be far off, and in four salts with nearly degenerate d orbitals Fe's Mössbauer splittings were mostly 1.6 to 3 times too large."}, "notes": ["The gradients are for atoms at rest. Vzz is the tensor's principal value of largest size. A coupling is the size of eQVzz/h, for the isotope's tabulated quadrupole moment Q (Stone, IAEA, INDC(NDS)-0833, 2021).", "Spin–orbit coupling is left out, which can move the gradients at and beside Pa. In our tests it moved some heavy elements' by next to nothing, and Bi's in Bi₂Se₃ by over half.", "The gradients are those of the magnetic state, whose order, uneven filling of the orbitals or slight distortion can give a site a gradient or an asymmetry that the structure's symmetry forbids. Where it makes a site's atoms differ, the largest is given. An NQR line leaves out the hyperfine field of that order, which would split it.", "The remaining notes are on the crystal's structure and ground state.", "Few compounds of Pa have been made, so a missing competing phase is likelier than usual.", "r²SCAN can choose the wrong magnetic order, or give one to a crystal that really has none."], "caution": "The crystal's structure or ground state is in some doubt; see the notes after the results.", "values": {"sites": {"Y": {"Vzz_1e21_V_per_m2": 7.95, "asymmetry": 0.0}, "Cr": {"Vzz_1e21_V_per_m2": 8.88, "asymmetry": 0.0, "isotope": "53Cr", "quadrupole_coupling_size_MHz": 32.2, "highest_NQR_line_MHz": 16.1}, "Pa": {"Vzz_1e21_V_per_m2": null}, "O": {"Vzz_1e21_V_per_m2": 4.96, "asymmetry": 0.23, "Vzz_axis": "towards a neighbouring Cr", "isotope": "17O", "quadrupole_coupling_size_MHz": 3.07, "highest_NQR_line_MHz": 0.912}}}, "structure": {"cell": {"a": 5.302, "c": 4.755}, "sites": [["Y", "1a", 0, 0, 0], ["Cr", "1c", "1/3", "2/3", 0], ["Pa", "1f", "2/3", "1/3", 0.5], ["O", "6l", 0.0248, 0.3763, 0.2325]], "relaxed_in": "r²SCAN", "starting_structure": "a calculated one from the Alexandria database"}, "ground_state": {"method": "r²SCAN", "program": "dft", "energy_above_hull_meV_per_atom": 238, "magnetic_order": "antiferromagnetic"}, "notes_on_the_results": {"notes": ["In 10²¹ V/m², Vzz comes out as −15.8 (asymmetry 0.00) at Pa. That isn't given as a value, since the f shell may be partly filled, and this calculation can't be relied on for which of its orbitals are filled.", "By Löwdin's projections, O's p orbital along the axis of Vzz holds 1.55 electrons, and the two across it 1.66 each on average. These counts move charge from anions to cations, so they compare only between sites with like neighbours, and to about 0.03 electron. In our tests an imbalance of under 0.2 electron followed the gradient poorly.", "The remaining notes are on the crystal's structure and ground state.", "Without a U, the gap in r²SCAN of a compound with moments on an open d shell can be several times too narrow."]}, "run_times": {"this_property": ["r²SCAN single point with electric field gradients (18 atoms, 600 k-points, spin-polarised): 26 s on 16 vCPUs (AMD EPYC).", "r²SCAN single point (18 atoms, 600 k-points, spin-polarised): 40 s on 16 vCPUs (Intel Xeon).", "Together these used 18 vCPU-minutes."]}}